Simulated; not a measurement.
{"formula": "SrNi4Sb12", "space_group": "Im-3", "property": "plasma frequency and Fermi velocity", "method": {"name": "r²SCAN", "program": "The DFT code and BoltzTraP2 26.3.1", "known_error": "In our tests on 28 metals, its plasma frequencies missed the measured ones by 13% in the median and were mostly too high, most of all in the magnets Fe and FeSn, at 1.7 and 2.6 times the measured."}, "notes": ["BoltzTraP2 interpolated the bands from 1471 irreducible k-points. The sums over the Fermi surface are at 300 K, without spin–orbit coupling. The plasma frequency is Drude's, unscreened. All electrons are taken to have one mean free path λ, which isn't calculated. Correlations that make electrons heavier are left out."], "structure": {"cell": {"a": 9.291}, "sites": [["Sr", "2a", 0, 0, 0], ["Ni", "8c", 0.25, 0.25, 0.25], ["Sb", "24g", 0, 0.1613, 0.3394]], "relaxed_in": "r²SCAN", "starting_structure": "a calculated one from the Alexandria database"}, "values": {"plasma_frequency_eV": 3.66, "rms_fermi_velocity_1e5_m_per_s": 4.13, "resistivity_times_mean_free_path_1e-16_ohm_m2": 16.8}, "ground_state": {"method": "r²SCAN", "program": "dft", "energy_above_hull_meV_per_atom": 51, "magnetic_order": "none"}, "notes_on_the_results": {"notes": ["On their own k-mesh, these sums have 0.71 states per eV and atom at the Fermi level."]}, "run_times": {"this_property": ["r²SCAN single point with band energies (17 atoms, 5×5×5 k-mesh, bands at 18 k-points): 21 s on 4 vCPUs (Intel Xeon).", "r²SCAN single point with band energies, 11 runs (17 atoms, 5×5×5 k-mesh): from 20 s (bands at 35 k-points) to 1.9 min (bands at 735 k-points) on 16 vCPUs, summing to 10 min.", "BoltzTraP2, band interpolation and Boltzmann transport, 6 runs (17 atoms, 6 bands): from 3 s (18 irreducible k-points) to 21 s (1,471 irreducible k-points) on 4 vCPUs (Intel Xeon), summing to 42 s.", "Together these used 2.9 vCPU-hours."]}}